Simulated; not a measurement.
{"formula": "Tl2AgNp3O12", "space_group": "R-3m", "property": "magnetic ground state among collinear orders", "method": {"name": "r²SCAN", "program": "dft", "known_error": "On compounds of Ce, Yb and the actinides in our tests, it told rightly whether a magnet has a net moment or is an antiferromagnet in 29 of 41, and gave moments to 30 of 43 that have no magnetic order."}, "notes": ["The values leave out spin–orbit coupling.", "The ground state's two gaps alone don't show whether spin–orbit coupling has inverted the bands.", "Where empty 5f levels set the gap, that in r²SCAN can be far narrower than a hybrid functional's, and we haven't tested it against measurement.", "With spin–orbit coupling a gap in r²SCAN is usually too narrow, unless the bands are inverted, so it needn't be nearer the real one than the gap without."], "values": {"magnetic_order": "none", "kind_of_order_is_decided_in_this_method": true, "net_moment_μB_per_formula_unit": 0.0}, "structure": {"cell": {"a": 8.021, "c": 16.117}, "sites": [["Tl", "6c", 0, 0, 0.3919], ["Ag", "3a", 0, 0, 0], ["Np", "9d", 0.5, 0, 0.5], ["O", "18h", 0.1267, 0.8733, 0.152], ["O", "18h", 0.1489, 0.8511, 0.7212]], "relaxed_in": "r²SCAN", "starting_structure": "a calculated one from the Alexandria database"}, "ground_state": {"method": "r²SCAN", "program": "dft", "energy_above_hull_meV_per_atom": 80}, "notes_on_the_results": {"notes": ["No moments survive from a start with parallel spins."]}}